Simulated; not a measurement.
{"formula": "TiCo3B2", "space_group": "P6/mmm", "property": "orbital make-up of the electronic states", "method": {"name": "r²SCAN, with Löwdin's projections of the states", "program": "our DFT code", "known_error": "In our tests on 61 crystals, our DFT code and VASP agreed within 0.05 eV on a centre and 1 point on a share nine times in ten, but another choice of orbitals often changes a share by 10 to 60% of itself, and typically moves a centre by 0.1 eV, or by 0.3 for an early metal's d and 0.7 for a metal's p."}, "notes": ["Our DFT code projects the states on free atoms' orbitals, made orthogonal by Löwdin's method, and our own script averages over energy, so counts and shares are approximate.", "A shell's centre is the mean energy of the middle 80% of its filled states, over all its element's atoms, and its marks are the means around their 10% and 90% points. Its count includes its share of the bonds, so a formally empty shell has one too.", "Energies are from the Fermi level, and states are counted down to −12 eV, or −17 for Ti 3d and B 2p. A shell may have gaps between its marks, so its centre is a mean and needn't be a level. Weight in a distant band can pull a mark far out, and the centre too.", "Densities of states are of both spins, and are converged to about 5%, except beside narrow peaks and in dips. Those at the Fermi level are averaged over about 0.1 eV, so beside a steep edge they take in its tail.", "The rest of the states lies in shells that aren't named, such as most elements' outer s, or in no orbital, as between the atoms. Most metals' empty p shells aren't projected on, so their neighbours' counts and shares take in part of that weight.", "The remaining notes are on the crystal's structure and ground state.", "r²SCAN puts the magnetic metals Cr, Fe and Co too low in energy beside many of their compounds, so one that has been made can seem unstable, most of all where that element is among its competing phases.", "r²SCAN can give a metal moments that are too large, or that the real one lacks, and can choose the wrong order."], "caution": "The crystal's structure or ground state is in some doubt; see the notes after the results.", "structure": {"cell": {"a": 4.797, "c": 2.892}, "sites": [["Ti", "1a", 0, 0, 0], ["Co", "3g", 0.5, 0, 0.5], ["B", "2c", "1/3", "2/3", 0]], "relaxed_in": "r²SCAN", "starting_structure": "a calculated one from the Alexandria database"}, "values": {"filled_shells": {"Ti 3d": {"electrons_per_atom": 2.8, "centre_eV": -2.19, "lower_mark_eV": -5.2, "upper_mark_eV": -0.4}, "Co 3d": {"electrons_per_atom": 7.9, "centre_eV": -2.45, "lower_mark_eV": -5.1, "upper_mark_eV": -0.8}, "B 2p": {"electrons_per_atom": 2.7, "centre_eV": -4.58, "lower_mark_eV": -7.4, "upper_mark_eV": -2.0}}, "states_at_the_fermi_level_per_eV_per_atom": 0.44, "mean_states_per_eV_per_atom_in_ranges_from_the_fermi_level": {"−1.5 to 0 eV": 0.98, "−0.3 to 0 eV": 0.49, "0 to 0.3 eV": 0.4, "0 to 1.5 eV": 0.71}, "shares_at_the_fermi_level_percent": {"Co 3d": 59, "Ti 3d": 21, "B 2p": 12, "the rest": 7}, "states_at_the_fermi_level_per_eV_per_atom_of_its_element": {"Ti 3d": 0.56, "Co 3d": 0.52, "B 2p": 0.16}}, "ground_state": {"method": "r²SCAN", "program": "our DFT code", "energy_above_hull_meV_per_atom": 189, "magnetic_order": "antiferromagnetic", "kind_of_order_is_decided_in_this_method": false}, "notes_on_the_results": {"notes": ["Within 1.5 eV of the Fermi level the density of states, per eV and atom and averaged over about 0.1 eV, is highest (1.62) at the lower end of that range. Within 1.5 eV of the Fermi level it is lowest (0.39) at +0.15 eV.", "The remaining notes are on the crystal's structure and ground state.", "Another structure of this formula, one built by analogy in space group R-3m, lies 65 meV per atom below the crystal.", "The magnetic order is undecided, since the lowest states are too close to rank with confidence.", "In its magnetic order, a distortion shifts atoms by up to 0.01 Å, which is averaged out in the structure that is given."]}, "run_times": {"this_property": ["Our DFT code, r²SCAN single point with density of states (12 atoms, 480 k-points, 2,576-point k-mesh for the density of states, spin-polarised): 50 s on 16 vCPUs (AMD EPYC)."]}}